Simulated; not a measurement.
{"formula": "Mg5AgZn2", "space_group": "I4/mcm", "property": "Bader charges", "method": {"name": "r²SCAN, with Bader's analysis of the density", "program": "our DFT code", "known_error": "In our tests on over 100 crystals, our DFT code's and VASP's mean charges of an element differed by 0.01 e in the median, and by about 0.3 e at most, in perchlorates, where our DFT code's match a calculation with all the electrons."}, "notes": ["A Bader charge is not an oxidation state: in a salt it's usually smaller, and in an alloy it also counts how the atoms share the space.", "Our own script averages the atoms' charges, and gives any maximum of the density on a bond between two like atoms of a non-metal or metalloid to those atoms.", "Electrons between the atoms, as in an electride, count as an atom's unless the density has a maximum there."], "structure": {"cell": {"a": 7.03, "c": 12.561}, "sites": [["Mg", "4c", 0, 0, 0], ["Mg", "16l", 0.1676, 0.6676, 0.1496], ["Ag", "4a", 0, 0, 0.25], ["Zn", "8h", 0.3742, 0.8742, 0]], "relaxed_in": "r²SCAN", "starting_structure": "a calculated one from the Alexandria database"}, "values": {"mean_charges_e": {"Mg": 1.42, "Ag": -2.96, "Zn": -2.07}, "mean_basin_volumes_Å3": {"Mg": 8.2, "Ag": 46.7, "Zn": 33.9}}, "ground_state": {"method": "r²SCAN", "program": "our DFT code", "energy_above_hull_meV_per_atom": 47, "magnetic_order": "none"}, "run_times": {"this_property": ["Our DFT code, r²SCAN single point with Bader charges (16 atoms, 288 k-points): 42 s on 4 vCPUs (AMD EPYC)."]}}